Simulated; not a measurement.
{"formula": "Ca2CuRuO6", "space_group": "P2_1/c", "property": "lattice thermal conductivity", "of": {"temperature_K": 600}, "method": {"name": "the phonons' Boltzmann equation with three-phonon, four-phonon and isotope scattering but none by spins, and wave-like tunnelling between branches, on forces from r²SCAN", "program": "The DFT code, phono3py 4.13 and FourPhonon 1.3, with our own scripts for the force constants", "known_error": "In our test of r²SCAN near 300 K on 7 crystals with such strongly damped phonons, it was typically a factor of 1.4 from the measured value, and mostly too low. None of those was a metal or a magnet, or held hydrogen."}, "notes": ["The crystal is taken as perfectly ordered, and any mixing of its elements on one kind of site, as in a solid solution, would usually lower the conductivity, and greatly if their masses differ widely.", "The conductivity is a mean over directions, for the perfect lattice as it is at 0 K, whether or not that survives to this temperature.", "The force constants were fitted to the forces in 70 randomly displaced supercells, without the long-range forces of Born charges, for which the crystal's gap in r²SCAN is too narrow.", "The forces are those of the ferrimagnetic state that was calculated, at 0 K. Heat that the spins carry is left out, and so is their scattering of phonons. That scattering would lower the lattice's part, above all where the spins are disordered. In our test at 300 K, MnF₂, MnO and MnTe, and NiO and Fe₂O₃ with a U, came out at 0.7 to 1.4 times their measured conductivities, but Cr₂O₃ at 3.4 times.", "The strongest bonds set the cubic forces' share, which says little of a loosely held atom.", "The carriers' medians are weighted by the heat that each mode carries, and that of the free path needn't be the product of the other two. These medians follow whichever modes still carry the heat, so more scattering can raise them.", "Branches are counted from the lowest at each wavevector.", "The phonons' mesh has 315 wavevectors, and a listed mode's share of the heat is that of all its equivalent wavevectors together. The modes nearest Γ also stand for the longer waves that the mesh misses, so their shares, and those of the lowest frequencies, depend on the mesh.", "Tunnelling between branches is in the conductivity, and is left out of the shares of the heat and of the medians.", "An element's sites are numbered in the order in which the structure lists them.", "The heat capacity and the diffusivity too are the vibrations' alone.", "Wavevectors q are in the reciprocal axes of the conventional cell.", "The remaining notes are on the crystal's structure and ground state.", "r²SCAN binds monovalent Cu in oxides too weakly against divalent Cu and the metal, by about 0.1 eV for each Cu atom in our test against measurement. So it makes Cu₂O unstable against CuO and Cu, though the real one is stable.", "r²SCAN can choose the wrong magnetic order, or give one to a crystal that really has none."], "caution": "Some of these results are doubtful; see the notes after them.", "structure": {"cell": {"a": 5.322, "b": 5.499, "c": 9.24, "beta": 124.95}, "sites": [["Ca", "4e", 0.2343, 0.0587, 0.7486], ["Cu", "2a", 0, 0, 0], ["Ru", "2d", 0.5, 0, 0.5], ["O", "4e", 0.1582, 0.1977, 0.454], ["O", "4e", 0.2573, 0.7086, 0.451], ["O", "4e", 0.3454, 0.026, 0.2532]], "relaxed_in": "r²SCAN", "starting_structure": "a calculated one from the Alexandria database"}, "values": {"conductivity_W_per_m_K": 2.6, "conductivity_by_axis_W_per_m_K": {"a": 2.4, "b": 2.4, "c": 2.6}, "principal_conductivities_W_per_m_K": [2.4, 2.4, 2.9], "isotopically_pure_conductivity_W_per_m_K": 2.6, "conductivity_in_100_nm_grains_W_per_m_K": 2.3, "conductivity_by_axis_within_one_100_nm_grain_W_per_m_K": {"a": 2.2, "b": 2.2, "c": 2.3}, "frequency_below_which_heat_is_carried_in_100_nm_grains_cm-1": {"50%": 85, "90%": 233}, "percent_of_heat_by_the_lowest_three_branches_in_100_nm_grains": 66, "lattice_thermal_diffusivity_mm2_per_s": 0.73, "isochoric_heat_capacity_MJ_per_m3_K": 3.52, "heat_carriers": {"median_free_path_nm": 11, "median_speed_km_per_s": 3.5, "median_lifetime_ps": 2.4, "percent_of_heat_capacity_that_carries_half_the_heat": 0.55}, "frequency_below_which_heat_is_carried_cm-1": {"50%": 81, "90%": 214}, "percent_of_heat_by_frequency_cm-1": {"0 to 50": 21, "50 to 100": 45, "100 to 150": 15, "150 to 200": 7, "200 to 250": 4, "250 to 300": 2, "300 to 350": 2, "over 350": 4}, "percent_of_heat_by_branch": {"1": 21, "2": 23, "3": 26, "4": 5, "5": 3, "6": 1, "7 to 60": 21}, "modes_that_carry_the_most_heat": [{"branch": 3, "at": "q = (1/9, 0, 0)", "equivalent_wavevectors": 2, "frequency_cm-1": 61, "speed_km_per_s": 7.0, "lifetime_ps": 7.1, "percent_of_heat": 4.1}, {"branch": 3, "at": "q = (0, 1/7, 1/5)", "equivalent_wavevectors": 4, "frequency_cm-1": 91, "speed_km_per_s": 7.0, "lifetime_ps": 3.8, "percent_of_heat": 3.9}, {"branch": 3, "at": "q = (1/9, 0, −1/5)", "equivalent_wavevectors": 2, "frequency_cm-1": 56, "speed_km_per_s": 6.8, "lifetime_ps": 6.5, "percent_of_heat": 3.4}, {"branch": 3, "at": "q = (0, 1/7, 0)", "equivalent_wavevectors": 2, "frequency_cm-1": 60, "speed_km_per_s": 6.6, "lifetime_ps": 4.9, "percent_of_heat": 2.9}, {"branch": 3, "at": "q = (0, 0, 1/5)", "equivalent_wavevectors": 2, "frequency_cm-1": 64, "speed_km_per_s": 7.1, "lifetime_ps": 4.4, "percent_of_heat": 2.6}, {"branch": 2, "at": "q = (0, 1/7, 0)", "equivalent_wavevectors": 2, "frequency_cm-1": 38, "speed_km_per_s": 4.3, "lifetime_ps": 9.4, "percent_of_heat": 2.4}, {"branch": 3, "at": "q = (1/9, 1/7, 0)", "equivalent_wavevectors": 4, "frequency_cm-1": 85, "speed_km_per_s": 6.6, "lifetime_ps": 2.5, "percent_of_heat": 2.3}, {"branch": 3, "at": "q = (1/9, 1/7, −1/5)", "equivalent_wavevectors": 4, "frequency_cm-1": 82, "speed_km_per_s": 6.6, "lifetime_ps": 2.3, "percent_of_heat": 2.1}], "heat_capacity_weighted_anharmonic_linewidth_percent_of_frequency": 6.3, "cubic_forces_at_classical_thermal_displacements_percent_of_harmonic": 26, "four_phonon_percent_of_heat_carrying_phonons_scattering": 15, "tunnelling_percent_of_conductivity": 32}, "ground_state": {"method": "r²SCAN", "program": "dft", "energy_above_hull_meV_per_atom": 31, "magnetic_order": "ferrimagnetic"}, "notes_on_the_results": {"notes": ["The direction of the lowest principal value lies along b.", "The conductivity would be 15% higher without four-phonon scattering, and unchanged in the relaxation-time approximation.", "Our own correction for the longest sound waves, which phono3py's mesh samples poorly, gives 12% of the conductivity.", "The grains' walls are taken to scatter every phonon. The conductivity in grains includes 0.82 W/(m K) of tunnelling, which was calculated again with the walls' scattering added to the modes' widths. The values by axis within one grain include tunnelling.", "Tunnelling isn't calculated again for the mean values without four-phonon scattering and with one isotope of each element, but is held at 0.82 W/(m K).", "By the fitted force constants, the lowest optical mode at Γ is 105 cm⁻¹, with 40% of its kinetic energy on Ru, 27% on O (14% on O1 and 12% on O2) and 25% on Ca; and the lowest mode of the waves that double the cell, at q = (0, 0, 1/2), is 79 cm⁻¹, moving the atoms mostly along a, with 33% of its kinetic energy on Ru, 27% on O (10% on O1), 24% on Ca and 16% on Cu. A mode can be low because its atoms are heavy, so these shares needn't show which atom is held most loosely.", "At 600 K its phonons are strongly damped. Heat then also shifts their frequencies, which is left out, and can change the value by a third or more.", "A separate calculation of its harmonic spectrum, by frozen waves, found no imaginary mode at its own wavevectors.", "The remaining notes are on the crystal's structure and ground state.", "Without a U, the gap in r²SCAN of a compound with moments on an open d shell can be several times too narrow.", "The ground state leaves out spin–orbit coupling, which is strong on Ru, and can change or remove the moments, and with them the order and any gap."]}, "run_times": {"this_property": ["Drawing of randomly displaced supercells: 3 s on 4 vCPUs (Intel Xeon).", "r²SCAN single point, 74 runs (spin-polarised): from 31 s (80 atoms, 18 k-points) to 6.8 min (100 atoms, 48 k-points) on 16 vCPUs, summing to 2.8 h.", "phono3py and FourPhonon, phonon Boltzmann transport with three-phonon scattering and randomly sampled four-phonon processes, after a fit of force constants to given forces (20 atoms, 315 three-phonon q-points): 4.3 min on 16 vCPUs (AMD EPYC).", "Together these used 46 vCPU-hours."]}}